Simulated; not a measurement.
{"material": "amorphous Al₃O₃N", "defect": "interstitial Cl", "method": "These results are calculated by density functional theory, in the hybrid HSE06 unless a key names another functional. The film is modelled by 6 periodic cells, with no surface, which were chosen from 12 for a low energy and a wide gap. First the learned potential PET-MAD-S 1.6 quenched them from the melt at about 60 K/ps, with springs to keep hot anions from pairing. r²SCAN then aged each by keeping whichever of over 100 local disturbances lowered it, and r²SCAN+rVV10 relaxed it to zero stress. Plain r²SCAN then relaxed its atoms once more. Each site is a random hollow of a cell. The film only relaxes about the defect, and isn't melted or annealed with it, so an impurity that was there during growth may be bonded otherwise. The search can move the defect by a bond or more, and to another place at each charge. Our plane-wave PAW DFT code relaxed each charge at fixed volume and spin, first in r²SCAN (500 eV) from distorted starts and from the neighbouring charges' structures, and then in HSE06 (450 eV) from the best of those, at the k-point (¼, ¼, ¼), with Γ too for the band edges. Spin–orbit coupling and zero-point motion are left out. Charged cells have Kumagai and Oba's correction, and vertical levels that of Gake et al., both in our own code, with the film's dielectric constants from perturbation theory in r²SCAN, at Γ in one to three of its cells.", "known_error": "In our tests, mostly on vacancies, H and main-group guests in oxides and nitrides, a site's thermodynamic level in HSE06 moved by 0.05 eV in VASP at the same structures (root mean square), by 0.2 in a cell four times as large, and by 0.2 with 60% more starts, which moved a mean of six sites by 0.1. Most hardly moved, and a few by 1 eV or more. Those starts moved HSE06's vertical levels by 0.4 eV, and formation energies in both HSE06 and r²SCAN by 0.2, apart from two sites in Si₃N₄. Where we compared them, HSE06's gaps of such cells lay from about 1.5 eV under measured ones (SiO₂ and AlN) to about 1 over (Nb₂O₅), so whether a level near an edge is in a real film's gap isn't settled.", "check_against_measurements": "We found no measured level of an identified defect in an amorphous nitride. In HSE06, eleven vertical levels in amorphous oxides were 0.9 eV from measured absorption, photoemission and detrapping energies (root mean square), which misses our bar of 0.6, though an absorption also has the attraction that these leave out. The error in a change was 1.2 eV, against 2.1 for predicting none. HSE06's thermodynamic levels in two silicate glasses failed against redox potentials in melts: under 80% of pairs were in order, and changes were worse than predicting none. A melt compensates each charge and these cells don't, and the errors follow the defect's charge, by about 1 eV for each unit.", "definitions": "A level is the Fermi level at which two relaxed charges are equal in energy, whatever barrier lies between them. A vertical level keeps the atoms of its first charge, and has no attraction between electron and hole. Each method's edges are its own highest filled and lowest empty levels of the same cell with nothing added. They can be tail states, and they and the film's own traps can lie on the miscoordinated atoms that a fast quench leaves. U is the level at which a charge gains an electron less that at which it loses one. It is given only at sites where every carrier is on or beside the defect, so its mean needn't be the difference of the mean levels. A carrier counts as spread if under about half of it lies in a sphere of 15 atoms' volume. So small a cell can't hold a shallow, hydrogen-like state. A state with no unpaired electron is spin-restricted. Each method has its own state of each charge, which is the lowest that it found, except that one with a spread carrier has to be 0.7 eV lower to count, and one with a carrier trapped elsewhere 0.5 eV. Charges that weren't tried can be lower, as the film itself can trap further carriers. A bond is any contact within 0.45 Å of the covalent radii's sum that no third atom bridges at over 80°. Formation energies have the Fermi level at the method's own valence edge, and exchange atoms with Cl₂ molecules. They leave out what the glass itself gained, where undoing the defect shows a gain. An atom's spin or share is that in its Voronoi cell.", "charges_tried": ["+1", "0", "−1"], "site": "5 of 6", "place_angstrom": [0.54, 7.42, 3.52], "the_host_cells_atoms_by_number_of_bonds_in_r2scan": {"Al": {"4": 36, "5": 11, "6": 1}, "N": {"3": 1, "4": 15}, "O": {"2": 4, "3": 42, "4": 2}}, "structure_before_relaxing_made_from_the_r2scan_host": {"lattice_angstrom": [[10.747, 0.063, -0.013], [0.063, 10.607, -0.083], [-0.013, -0.084, 10.771]], "positions_angstrom": {"Al1": [4.97, 9.15, 8.51], "Al2": [7.06, 2.81, 0.68], "Al3": [4.66, 8.44, 1.82], "Al4": [0.0, 4.82, 3.97], "Al5": [1.04, 0.52, 3.96], "Al6": [10.38, 3.43, 6.96], "Al7": [1.44, 8.41, 1.84], "Al8": [4.09, 1.99, 5.47], "Al9": [0.85, 1.63, 9.69], "Al10": [5.42, 4.84, 6.06], "Al11": [10.29, 10.41, 0.1], "Al12": [6.52, 3.32, 3.67], "Al13": [8.09, 8.86, 5.52], "Al14": [4.03, 7.39, 6.82], "Al15": [5.73, 10.06, 4.16], "Al16": [8.5, 2.11, 8.92], "Al17": [7.48, 10.3, 1.66], "Al18": [2.21, 3.86, 5.64], "Al19": [1.38, 2.98, 1.75], "Al20": [2.85, 3.93, 10.62], "Al21": [6.45, 6.98, 9.17], "Al22": [5.55, 5.58, 1.44], "Al23": [3.93, 1.57, 8.52], "Al24": [3.11, 9.58, 5.5], "Al25": [1.36, 7.62, 8.22], "Al26": [2.93, 4.55, 7.99], "Al27": [8.13, 5.8, 4.82], "Al28": [8.09, 5.38, 10.43], "Al29": [6.74, 0.98, 6.61], "Al30": [8.04, 4.92, 7.69], "Al31": [2.77, 5.56, 2.85], "Al32": [5.24, 0.34, 0.28], "Al33": [8.39, 7.1, 2.32], "Al34": [9.85, 7.68, 10.35], "Al35": [8.19, 9.63, 8.49], "Al36": [1.31, 1.1, 6.67], "Al37": [2.24, 10.04, 9.14], "Al38": [3.59, 6.93, 9.96], "Al39": [9.07, 2.25, 4.69], "Al40": [5.78, 6.73, 4.04], "Al41": [5.72, 4.04, 9.25], "Al42": [9.47, 7.08, 7.56], "Al43": [1.74, 6.68, 5.58], "Al44": [10.71, 9.27, 6.23], "Al45": [2.51, 0.35, 1.35], "Al46": [9.08, 4.17, 2.27], "Al47": [4.35, 2.81, 2.24], "Al48": [9.7, 10.02, 3.06], "N49": [9.24, 5.75, 3.33], "N50": [5.91, 3.66, 1.81], "N51": [2.95, 3.99, 1.75], "N52": [4.0, 3.32, 9.25], "N53": [6.61, 4.83, 4.68], "N54": [4.24, -0.02, 9.52], "N55": [9.12, 3.63, 8.21], "N56": [8.16, 6.39, 8.83], "N57": [1.42, 10.25, 5.49], "N58": [4.75, 7.25, 8.58], "N59": [3.85, 3.96, 6.37], "N60": [9.0, 8.8, 7.11], "N61": [6.22, 5.45, 10.39], "N62": [1.72, 5.2, 4.48], "N63": [1.32, 0.25, -0.03], "N64": [2.1, 1.23, 8.31], "O65": [7.52, 2.08, 5.53], "O66": [9.13, 9.28, 9.92], "O67": [1.01, 9.34, 7.9], "O68": [10.09, 1.07, 3.94], "O69": [2.93, 7.86, 5.21], "O70": [4.04, 9.2, 6.99], "O71": [0.74, 9.66, 2.88], "O72": [10.42, 1.7, 6.7], "O73": [3.06, 9.29, 1.68], "O74": [5.86, 9.45, 1.0], "O75": [5.13, 6.57, 5.79], "O76": [7.7, 0.71, 8.09], "O77": [1.78, 1.45, 2.58], "O78": [8.43, 8.83, 2.4], "O79": [6.71, 9.99, 5.69], "O80": [4.35, 7.02, 0.79], "O81": [6.93, 2.8, 9.66], "O82": [8.91, 5.81, 6.4], "O83": [6.84, 1.05, 0.6], "O84": [5.02, 1.48, 6.99], "O85": [0.05, 3.76, 2.51], "O86": [1.3, 4.02, 7.21], "O87": [2.51, 6.42, 7.27], "O88": [9.2, 0.27, 1.57], "O89": [2.66, 5.43, 9.67], "O90": [10.09, 3.72, 5.17], "O91": [0.35, 7.38, 6.38], "O92": [10.68, 6.99, 8.93], "O93": [6.71, 6.59, 2.32], "O94": [8.23, 2.95, 3.2], "O95": [8.49, 3.98, 0.65], "O96": [4.47, 5.87, 3.07], "O97": [2.22, 2.11, 5.33], "O98": [6.73, 0.32, 3.23], "O99": [5.18, 8.48, 3.53], "O100": [2.46, 8.22, 9.53], "O101": [0.21, 8.56, 0.61], "O102": [9.58, 9.32, 4.72], "O103": [4.84, 2.6, 3.97], "O104": [6.29, 4.57, 7.62], "O105": [1.75, 6.79, 2.25], "O106": [9.85, 1.3, 9.79], "O107": [1.32, 3.09, -0.06], "O108": [6.67, 8.85, 8.88], "O109": [7.43, 7.43, 4.73], "O110": [4.07, 1.28, 1.29], "O111": [8.97, 6.67, 0.65], "O112": [4.11, 0.18, 4.8], "Cl113": [0.54, 7.42, 3.52]}}, "gap_in_hse06_ev": 4.52, "gap_in_r2scan_ev": 3.7, "levels": [{"charges": "+1/0", "above_valence_edge_in_hse06_ev": 0.97, "below_conduction_edge_in_hse06_ev": 3.55, "above_valence_edge_in_r2scan_ev": 0.27}, {"charges": "0/−1", "above_valence_edge_in_hse06_ev": 0.88, "below_conduction_edge_in_hse06_ev": 3.64, "above_valence_edge_in_r2scan_ev": 0.36}, {"charges": "+1/−1", "above_valence_edge_in_hse06_ev": 0.92, "below_conduction_edge_in_hse06_ev": 3.6, "above_valence_edge_in_r2scan_ev": 0.32}], "vertical_levels": [{"from_charge": "+1", "to_charge": "0", "above_valence_edge_in_hse06_ev": 4.5, "below_conduction_edge_in_hse06_ev": 0.02}, {"from_charge": "0", "to_charge": "−1", "above_valence_edge_in_hse06_ev": 2.7, "below_conduction_edge_in_hse06_ev": 1.82}], "u_by_charge_in_hse06_ev": {"0": -0.08}, "states_in_hse06": [{"charge": "+1", "unpaired_electrons": 0, "carriers": "on or beside the defect", "lowest_of_the_charges_tried_at_fermi_levels": "below 0.92 eV", "formation_energy_in_hse06_ev": 0.93, "formation_energy_in_r2scan_ev": 1.25, "correction_included_in_hse06_ev": 0.39, "bonds_of_the_added_Cl": "N at 1.86, O at 2.12, Al at 2.26 Å", "new_bonds_between_anions": ["N49–Cl113 at 1.86 Å"], "other_minima": [{"uncorrected_energy_over_this_in_hse06_ev": 0.05, "unpaired_electrons": 2, "carriers": "some trapped elsewhere in the film"}], "unpaired_electrons_tried_in_either_method": [0, 2], "starts": {"HSE06": 2, "r²SCAN": 15}, "largest_force_ev_per_angstrom": 0.027, "relaxed_positions_of_atoms_that_moved_over_0.15_angstrom": {"Al4": [0.05, 4.64, 4.05], "Al7": [1.52, 8.56, 1.73], "Al33": [8.21, 7.19, 2.26], "O105": [1.93, 6.99, 2.32], "Cl113": [-0.07, 6.56, 2.85]}}, {"charge": "0", "unpaired_electrons": 1, "carriers": "on or beside the defect", "formation_energy_in_hse06_ev": 1.89, "formation_energy_in_r2scan_ev": 1.52, "bonds_of_the_added_Cl": "Al at 2.35, Al at 2.64, Al at 2.66 Å", "atoms_with_most_spin": [{"atom": "N49", "spin": 0.63, "from_the_added_atom_angstrom": 2.4, "bonds": "Al at 1.87, Al at 1.89, Al at 1.98, Al at 2.00 Å"}, {"atom": "Cl113", "spin": 0.25}], "other_minima": [{"uncorrected_energy_over_this_in_hse06_ev": 0.18, "unpaired_electrons": 1}], "unpaired_electrons_tried_in_either_method": [1], "starts": {"HSE06": 2, "r²SCAN": 15}, "largest_force_ev_per_angstrom": 0.028, "relaxed_positions_of_atoms_that_moved_over_0.15_angstrom": {"Al46": [9.11, 3.98, 2.23], "N49": [8.99, 5.54, 3.28], "O102": [9.52, 9.57, 4.8], "O105": [1.98, 6.8, 2.02], "Cl113": [-0.18, 7.17, 3.74]}}, {"charge": "−1", "unpaired_electrons": 0, "lowest_of_the_charges_tried_at_fermi_levels": "above 0.92 eV", "formation_energy_in_hse06_ev": 2.78, "formation_energy_in_r2scan_ev": 1.88, "correction_included_in_hse06_ev": -0.01, "bonds_of_the_added_Cl": "Al at 2.32, Al at 2.42, Al at 2.62 Å", "unpaired_electrons_tried_in_either_method": [0], "starts": {"HSE06": 1, "r²SCAN": 9}, "largest_force_ev_per_angstrom": 0.021, "relaxed_positions_of_atoms_that_moved_over_0.15_angstrom": {"Al5": [1.11, 0.68, 4.01], "N49": [9.1, 5.62, 3.27], "O68": [10.17, 1.2, 3.9], "O71": [0.85, 9.91, 2.74], "O77": [1.87, 1.58, 2.62], "O91": [0.38, 7.4, 6.54], "O102": [9.5, 9.63, 4.81], "O105": [2.0, 6.73, 1.84], "Cl113": [0.24, 7.5, 3.82]}}]}